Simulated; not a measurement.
{"formula": "Hf2Pt9Al", "space_group": "P4/mmm", "property": "relaxed structure and formation energy", "method": {"name": "r²SCAN", "program": "our DFT code", "known_error": "On alloys and other crystals with few anions or none in our tests, it missed measured formation enthalpies by 0.05 eV per atom and volumes by 1.5% on average. Its competing phases and elements may have used any of our builds. Put on one zero, their energies agreed within 0.13 meV per atom in nine of ten, but about one magnetic run in fifty ended in another state."}, "notes": ["A learned potential took the relaxation's first steps, and DFT finished it. No distortion of lower symmetry was looked for, except any that an order of spins or orbitals brings, so the crystal may be unstable against one.", "The values with spin–orbit coupling rest on a further run, with no atom moved. All the others leave it out. In our tests on six compounds, our DFT code and VASP differed by 0.01 eV per atom on average in the coupling's effect on the formation energy.", "The hull is built from a list of measured and predicted phases of these elements, in the same method. Most of those were relaxed by a learned potential and then loosely by DFT, which in a few left the potential's cell as it was.", "In our tests the cohesive energies of 22 transition metals missed by 0.4 eV per atom on average, and a compound carries its elements' errors in proportion.", "The states at the Fermi level are averaged over about 0.1 eV.", "A label such as Pt1 counts that element's sites, in the structure's order.", "The formation energy is relative to hcp Hf, fcc Pt and fcc Al.", "Our list of phases has no other structure of this formula, so none was compared."], "values": {"formation_energy_eV_per_atom": -1.02, "energy_above_hull_meV_per_atom": 0, "cohesive_energy_eV_per_atom": 6.64, "band_gap_eV": 0.0, "states_at_fermi_level_per_eV_per_atom": 0.33, "unenhanced_sommerfeld_coefficient_mJ_per_K2_per_mol_of_atoms": 0.77, "density_g_per_cm3": 18.94, "volume_Å3_per_atom": 15.63, "magnetic_order": "none", "formation_energy_with_spin_orbit_eV_per_atom": -0.992, "band_gap_with_spin_orbit_eV": 0.0, "states_at_fermi_level_with_spin_orbit_per_eV_per_atom": 0.35, "dimensions_of_bonding": 3, "is_polar": false, "nearest_neighbours_Å": {"Pt–Al": 2.76, "Pt–Pt": 2.76, "Hf–Pt": 2.8}, "neighbours": {"Hf": "12 Pt (4 at 2.80, 4 at 2.81 and 4 at 2.85 Å) [cuboctahedron]", "Pt1": "8 Pt at 2.76 Å and 4 Al at 2.81 Å [cuboctahedron]", "Pt2": "8 Pt (4 at 2.81 and 4 at 2.83 Å) and 4 Hf at 2.85 Å [cuboctahedron]", "Pt3": "4 Hf at 2.81 Å and 8 Pt (4 at 2.82 and 4 at 2.83 Å) [cuboctahedron]", "Pt4": "8 Pt (2 at 2.76, 4 at 2.81 and 2 at 2.82 Å), 2 Al at 2.76 Å and 2 Hf at 2.80 Å [cuboctahedron]", "Al": "12 Pt (8 at 2.76 and 4 at 2.81 Å) [cuboctahedron]"}, "shortest_distances_of_other_pairs_Å": {"Hf–Al": 3.9, "Hf–Hf": 3.98, "Al–Al": 3.98}, "lowest_mixture_of_other_formulas": [{"formula": "Hf3Pt12Al", "space_group": "P4/mmm", "share_of_atoms": 0.667, "formation_energy_eV_per_atom": -1.054, "structure_is_from": "Alexandria"}, {"formula": "HfPt6Al", "space_group": "P4/mmm", "share_of_atoms": 0.333, "formation_energy_eV_per_atom": -0.949, "structure_is_from": "Alexandria"}], "energy_above_that_mixture_meV_per_atom": -1}, "structure": {"cell": {"a": 3.976, "c": 11.87}, "sites": [["Hf", "2g", 0, 0, 0.3285], ["Pt", "1c", 0.5, 0.5, 0], ["Pt", "2e", 0, 0.5, 0.5], ["Pt", "2h", 0.5, 0.5, 0.3309], ["Pt", "4i", 0, 0.5, 0.1619], ["Al", "1a", 0, 0, 0]], "relaxed_in": "r²SCAN", "before_relaxation": {"source": "a calculated one from the Alexandria database", "space_group": "P4/mmm", "cell": {"a": 4.003, "c": 11.942}, "sites": [["Hf", "2g", 0, 0, 0.3281], ["Pt", "1c", 0.5, 0.5, 0], ["Pt", "2e", 0, 0.5, 0.5], ["Pt", "2h", 0.5, 0.5, 0.3308], ["Pt", "4i", 0, 0.5, 0.1622], ["Al", "1a", 0, 0, 0]]}}, "notes_on_the_results": {"notes": ["The relaxed crystal is itself among the listed phases, one from Alexandria.", "No lower state came from starting with parallel spins."]}, "run_times": {"relaxation_and_ground_state": ["The learned potential PET-MAD, first guess at the structure, which DFT may not use (12 atoms): 16 s on 4 vCPUs (Intel Xeon).", "Our DFT code, r²SCAN single point, 5 runs (12 atoms): from 12 s (50 k-points, spin-polarised) to 42 s (486 k-points) on 4 vCPUs (Intel Xeon), summing to 2.2 min.", "Our DFT code, r²SCAN relaxation (12 atoms, 196 k-points, 4 steps): 8 s on 16 vCPUs (AMD EPYC).", "Our DFT code, r²SCAN single point with band energies (12 atoms, 256 k-points, bands at 126 k-points): 10 s on 16 vCPUs (AMD EPYC).", "Our DFT code, r²SCAN single point with density of states (12 atoms, 150 k-points, 1,200-point k-mesh for the density of states): 12 s on 16 vCPUs (AMD EPYC).", "Our DFT code, r²SCAN+SOC single point with density of states (12 atoms, 150 k-points, 1,200-point k-mesh for the density of states): 37 s on 16 vCPUs (AMD EPYC).", "Together these used 28 vCPU-minutes."]}}